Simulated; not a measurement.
{"formula": "Sr3SiO5", "space_group": "I4/mcm", "property": "band gap", "method": {"name": "HSE06, without phonons or spin–orbit coupling, but for the values that name the coupling", "program": "dft"}, "notes": ["Coordinates of k are in the reciprocal axes of the conventional cell."], "values": {"band_gap_eV": 5.56, "gap_type": "indirect", "valence_top_at": "zone-boundary point k = (0.5, 0.5, 0)", "conduction_bottom_at": "Γ", "least_direct_gap_eV": 5.59, "least_direct_gap_at": "Γ", "band_gap_with_spin_orbit_eV": 5.56}, "structure": {"cell": {"a": 6.868, "c": 10.816}, "sites": [["Sr", "4a", 0, 0, 0.25], ["Sr", "8h", 0.1817, 0.6817, 0], ["Si", "4b", 0, 0.5, 0.25], ["O", "4c", 0, 0, 0], ["O", "16l", 0.1331, 0.6331, 0.3421]], "relaxed_in": "r²SCAN", "starting_structure": "a calculated one from the Materials Project"}, "ground_state": {"method": "r²SCAN", "program": "dft", "energy_above_hull_meV_per_atom": 11, "band_gap_eV": 4.65, "magnetic_order": "none"}, "notes_on_the_results": {"notes": ["Spin–orbit coupling doesn't change the gap in r²SCAN on this structure, and so is taken not to change HSE06's.", "The remaining notes are on the crystal's structure and ground state.", "Another structure of this formula, a measured one (COD 4001112) in space group P4/ncc, lies 5 meV per atom below the crystal."], "on_the_method": {"known_error": "In our tests on crystals other than halides to which it gave 4 to 6 eV, HSE06 missed 14 measured band gaps by 0.4 eV on average, nearly always too narrow, and 28 edges of absorption by as much, either way."}}, "run_times": {"this_property": ["HSE06 single point with band energies (18 atoms, 3×3×3 k-mesh, bands at 2 k-points): 12 s on 16 vCPUs (AMD EPYC).", "r²SCAN+SOC single point with band energies (18 atoms, 75 k-points, with a search for the band edges over many further k-points): 20 s on 16 vCPUs (AMD EPYC).", "Together these used 8.5 vCPU-minutes.", "Of these, the runs added for a study of the band edges with spin–orbit coupling (methods run: r²SCAN+SOC) used 5.3 vCPU-minutes.", "A calculation may also rest on runs that weren't added for it."]}}